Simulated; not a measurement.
{"formula": "CoPdPt3", "space_group": "C2/m", "property": "altermagnetism and spin splitting", "method": {"name": "r²SCAN", "program": "dft", "known_error": "Its classing of a given order agreed with a second analysis for all 137 antiferromagnets in our tests, so it is as sure as the calculated order and structure."}, "notes": ["The values leave out spin–orbit coupling.", "The remaining notes are on the crystal's structure and ground state.", "r²SCAN puts the magnetic metals Cr, Fe and Co too low in energy beside many of their compounds, so one that has been made can seem unstable, most of all where that element is among its competing phases.", "r²SCAN can give a metal moments that are too large, or that the real one lacks, and can choose the wrong order."], "caution": "The crystal's structure or ground state is in some doubt; see the notes after the results.", "values": {"is_altermagnet": false, "largest_spin_moment_within_a_sphere_μB": 2.29}, "structure": {"cell": {"a": 19.565, "b": 2.738, "c": 5.508, "beta": 98.59}, "sites": [["Co", "4i", 0.0987, 0, 0.0492], ["Pd", "4i", 0.3034, 0, 0.6546], ["Pt", "4i", 0.1002, 0, 0.5569], ["Pt", "4i", 0.3014, 0, 0.144], ["Pt", "4i", 0.4982, 0, 0.758]], "relaxed_in": "r²SCAN", "starting_structure": "a calculated one from the Alexandria database"}, "ground_state": {"method": "r²SCAN", "program": "dft", "energy_above_hull_meV_per_atom": 33, "magnetic_order": "antiferromagnetic", "kind_of_order_is_decided_in_this_method": false}, "notes_on_the_results": {"notes": ["In the calculated order, spins are parallel out to 5.48 Å, and opposed in all of the Co–Co pairs at 5.51 Å and in all at 6.15 Å. The real crystal's pattern can be another.", "It isn't an altermagnet, since a translation takes one spin's atoms to the other's, which makes the two spins' bands the same at every k-point. None of the orders that were searched is one.", "The remaining notes are on the crystal's structure and ground state.", "The magnetic order is undecided, since the lowest states are too close to rank with confidence."]}}